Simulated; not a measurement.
{"formula": "SnS2", "space_group": "P-3m1", "property": "electric field gradients and quadrupole couplings", "method": {"name": "r²SCAN+rVV10", "program": "dft", "known_error": "In our tests on 74 crystals, 83 quadrupole couplings of various elements lay typically 10% from the measured ones, and within 25% four times in five, though small ones can be far off."}, "notes": ["The gradients are for atoms at rest. Vzz is the tensor's principal value of largest size. A coupling is the size of eQVzz/h, for the isotope's tabulated quadrupole moment Q (Stone, IAEA, INDC(NDS)-0833, 2021).", "Spin–orbit coupling is left out, which can move the gradients at and beside Sn. In our tests it moved some heavy elements' by next to nothing, and Bi's in Bi₂Se₃ by over half.", "The remaining notes are on the crystal's structure and ground state.", "The gap in r²SCAN+rVV10 is typically 20 to 30% too narrow, by our tests."], "values": {"sites": {"Sn": {"Vzz_1e21_V_per_m2": 1.02, "asymmetry": 0.0}, "S": {"Vzz_1e21_V_per_m2": -4.88, "asymmetry": 0.0, "Vzz_axis": "along c", "isotope": "33S", "quadrupole_coupling_size_MHz": 8.19, "highest_NQR_line_MHz": 4.1}}}, "structure": {"cell": {"a": 3.661, "c": 5.965}, "sites": [["Sn", "1a", 0, 0, 0], ["S", "2d", "1/3", "2/3", 0.2455]], "relaxed_in": "r²SCAN+rVV10", "starting_structure": "a calculated one from the Materials Project"}, "ground_state": {"method": "r²SCAN+rVV10", "program": "dft", "energy_above_hull_meV_per_atom": 0, "magnetic_order": "none"}, "notes_on_the_results": {"notes": ["By Löwdin's projections, S's p orbital along the axis of Vzz holds 1.63 electrons, and the two across it 1.46 each on average. These counts move charge from anions to cations, so they compare only between sites with like neighbours, and to about 0.03 electron. So small an imbalance says little about the gradient."]}, "run_times": {"this_property": ["r²SCAN+rVV10 single point with electric field gradients (3 atoms, 700 k-points): 4 s on 4 vCPUs (AMD EPYC).", "r²SCAN+rVV10 single point (3 atoms, 700 k-points): 3 s on 4 vCPUs (AMD EPYC).", "Together these used 28 vCPU-seconds."]}}